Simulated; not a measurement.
{"formula": "NaMg2(SeO3)2(OH)", "space_group": "Pnma", "property": "Bader charges", "method": {"name": "r²SCAN, with Bader's analysis of the density", "program": "our DFT code", "known_error": "In our tests on over 100 crystals, our DFT code's and VASP's mean charges of an element differed by 0.01 e in the median, and by about 0.3 e at most, in perchlorates, where our DFT code's match a calculation with all the electrons."}, "notes": ["Sites are numbered by element in the order of the structure's list, and are given only where an element's atoms differ by 0.05 e or more.", "A Bader charge is not an oxidation state: in a salt it's usually smaller, and in an alloy it also counts how the atoms share the space.", "Our own script averages the atoms' charges, and gives any maximum of the density on a bond between two like atoms of a non-metal or metalloid to those atoms.", "The remaining notes are on the crystal's structure and ground state.", "The gap in r²SCAN is typically 20 to 30% too narrow, by our tests."], "values": {"mean_charges_e": {"Na": 0.89, "Mg": 1.77, "H": 0.59, "Se": 2.05, "O": -1.3}, "charges_of_unlike_sites_e": {"O1": -1.26, "O2": -1.46, "O3": -1.3, "O4": -1.29, "O5": -1.25}, "mean_basin_volumes_Å3": {"Na": 8.9, "Mg": 4.7, "H": 3.0, "Se": 16.1, "O": 16.0}}, "structure": {"cell": {"a": 13.232, "b": 6.049, "c": 8.265}, "sites": [["Na", "4c", 0.2502, 0.25, 0.3737], ["Mg", "4a", 0, 0, 0], ["Mg", "4c", 0.1131, 0.25, 0.7162], ["H", "4c", 0.1599, 0.25, 0.0328], ["Se", "4c", 0.3287, 0.25, 0.7269], ["Se", "4c", 0.4724, 0.25, 0.1199], ["O", "4c", 0.0871, 0.25, 0.47], ["O", "4c", 0.1001, 0.25, 0.9665], ["O", "4c", 0.3927, 0.25, 0.5446], ["O", "8d", 0.0182, 0.5303, 0.7494], ["O", "8d", 0.244, 0.0422, 0.697]], "relaxed_in": "r²SCAN", "starting_structure": "a calculated one from the Materials Project"}, "ground_state": {"method": "r²SCAN", "program": "our DFT code", "energy_above_hull_meV_per_atom": 0, "magnetic_order": "none"}, "run_times": {"this_property": ["Our DFT code, r²SCAN single point with Bader charges (52 atoms, 60 k-points): 32 s on 16 vCPUs (AMD EPYC)."]}}